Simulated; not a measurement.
{"formula": "ScPd6Al5", "space_group": "Cmmm", "property": "Bader charges", "method": {"name": "r²SCAN, with Bader's analysis of the density", "program": "our DFT code", "known_error": "In our tests on over 100 crystals, our DFT code's and VASP's mean charges of an element differed by 0.01 e in the median, and by about 0.3 e at most, in perchlorates, where our DFT code's match a calculation with all the electrons."}, "notes": ["Sites are numbered by element in the order of the structure's list, and are given only where an element's atoms differ by 0.05 e or more.", "A Bader charge is not an oxidation state: in a salt it's usually smaller, and in an alloy it also counts how the atoms share the space.", "Our own script averages the atoms' charges, and gives any maximum of the density on a bond between two like atoms of a non-metal or metalloid to those atoms.", "Electrons between the atoms, as in an electride, count as an atom's unless the density has a maximum there."], "values": {"mean_charges_e": {"Sc": 1.63, "Pd": -1.67, "Al": 1.67}, "charges_of_unlike_sites_e": {"Al1": 1.62, "Al2": 1.56, "Al3": 1.82}, "mean_basin_volumes_Å3": {"Sc": 9.7, "Pd": 21.8, "Al": 7.5}}, "structure": {"cell": {"a": 4.374, "b": 13.081, "c": 6.208}, "sites": [["Sc", "2a", 0, 0, 0], ["Pd", "4l", 0, 0.5, 0.2607], ["Pd", "8n", 0, 0.1714, 0.2575], ["Al", "2d", 0, 0, 0.5], ["Al", "4i", 0, 0.3315, 0], ["Al", "4j", 0, 0.3368, 0.5]], "relaxed_in": "r²SCAN", "starting_structure": "a calculated one from the Alexandria database"}, "ground_state": {"method": "r²SCAN", "program": "our DFT code", "energy_above_hull_meV_per_atom": 33, "magnetic_order": "none"}, "run_times": {"this_property": ["Our DFT code, r²SCAN single point with Bader charges (12 atoms, 480 k-points): 39 s on 4 vCPUs (AMD EPYC)."]}}